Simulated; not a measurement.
{"film": "amorphous CaMgSi₂O₆", "guest": "Cu", "charge": "+1", "method": "Plane-wave PAW DFT in our DFT code, at Γ, in fixed periodic cells with one added atom of the guest. Many starts were proposed by a learned potential, and r²SCAN found every structure here, with a cutoff of 330 eV, coarse grids and a held total spin. Energies are single points at those structures, with a free spin and the program's search for lower electronic states, in r²SCAN, r²SCAN+rVV10 and PBEsol at 570 eV, and in HSE06 and DD-PBE0 at 510 eV. (The cutoffs are smooth, and the program's warnings quote their upper ends, 10% higher.) Another method may prefer another site, spin or path than r²SCAN's. DD-PBE0 is PBE0 with 1/ε∞ of exact exchange, here 0.38. A full shell with a wide gap was tested for a magnetic state only in r²SCAN. There is no spin–orbit coupling, and no thermal or zero-point term. A cell's highest filled and lowest empty Kohn–Sham levels are given where they lie at the guest, shifted for its images, which can put them outside the gap.", "cells": "The film is modelled by 6 periodic cells, with no surface, which were chosen from 8 for a low energy, a wide gap and few dangling bonds. First the learned potential PET-MAD-S 1.6 quenched them from the melt at a median rate of about 70 K/ps, with springs to keep hot anions from pairing. r²SCAN, in an earlier build of our DFT code, then aged each by keeping whichever of over 100 local disturbances lowered it, and r²SCAN+rVV10 relaxed it to zero stress. This record uses 2 of them.", "check_against_measurements": "This film and charge haven't been checked. In the method's main check, which it missed, singly charged ions' barriers in SiO₂ and As₂Se₃ were about a quarter too low. Six looser comparisons were from 56% too low to 31% too high, and four disputed or doubtful measurements were missed by factors of 2 to 9.", "known_errors": "Cells' barriers scatter by a median 21% of their mean. A missed chain leaves a barrier too high, and a missed site too low. Searched twice as hard from another seed, 11 barriers under 2.8 eV moved by a mean of 7% (37% at worst). Higher ones are usually too high: 11 moved by a mean of 12% (39% at worst), mostly downwards. The RPA, at r²SCAN's structures, differed from 113 full shells' barriers by a mean of 4%, and VASP's r²SCAN from 14 barriers by 1%. In cells four times as large, 9 barriers at charge +1 moved by a mean of 1.4%, and 3 other saddles weren't found again. Real films have rarer and deeper traps, and other defects, than a few small cells do.", "film_alone": {"atoms_in_a_cell": {"Ca": 11, "Mg": 11, "O": 66, "Si": 22}, "density_g_per_cm3": 2.88, "r²SCAN_permittivity_at_Γ_as_a_median_of_three_cells": {"static": 7.91, "optical": 2.63}, "gap_at_Γ_eV": {"r²SCAN": 4.8, "r²SCAN+rVV10": 4.7, "PBEsol": 4.13, "HSE06": 5.9, "DD-PBE0": 7.95}}, "definitions": "A cell's barrier is the highest top on the lowest chain of hops found that takes the guest from its lowest site to a site at least 10 Å away, and counts from the lowest site. The search, in r²SCAN, pulled the guest from the low sites in many directions, ran elastic bands between some of them, converged the saddles that mattered, and relaxed to both sides of each. The other methods were run only at the first site and r²SCAN's one or two highest tops, so they can miss their own highest. It's that atom's own barrier, with no field and no other defect. The charge is the whole cell's, and the barrier has no correction for its images. The film's strain energy is that of its atoms as they stand, with the guest taken away, over the untouched film. Its lasting change compares the last site with the first, each emptied and relaxed. Two of the film's atoms count as bonded up to 0.33 Å over their covalent radii's sum, unless both are Si, Ge, B or P and they share two or more N, O or C neighbours. A bond is listed as broken or made only if their distance also changes by over 0.5 Å, and a metal's contacts with metals, Si or Ge aren't listed.", "this_charge's_mean_energy_over_the_stablest_at_mid-gap_eV": {"r²SCAN": 0.0, "HSE06": 0.0}, "methods_spread_percent_of_r²SCAN's": 8, "methods_agree_on_the_cells'_order": true, "rates": {"about": "log₁₀ of the rate a second of such a move, from each method's mean barrier, with an assumed prefactor of 10¹³ a second, no field, and the film and the charge unchanged. An error of 0.2 eV is 1.5 powers of ten at 400 °C.", "100 °C": {"r²SCAN": -7.3, "r²SCAN+rVV10": -7.4, "PBEsol": -5.8, "HSE06": -6.6, "DD-PBE0": -6.0, "r²SCAN's_slowest_and_fastest_cells": [-8.4, -6.2]}, "400 °C": {"r²SCAN": 1.8, "r²SCAN+rVV10": 1.7, "PBEsol": 2.6, "HSE06": 2.1, "DD-PBE0": 2.4, "r²SCAN's_slowest_and_fastest_cells": [1.1, 2.4]}}, "by_cell": {"cell 2": {"search": "158 pulls and 9 bands met 69 sites and 23 converged saddles, in 5,686 force calls, of which the last 4,007 gained little or nothing.", "r²SCAN": {"lowest_site": {"film's_bonds_changed": {"broken": {"Ca–O": 4, "Mg–O": 1, "Si–O": 1}, "made": {"Ca–O": 3, "Mg–O": 2}}, "neighbours_Å": "O 1.81, O 1.84, O 2.40, Ca 3.08", "guest's_Bader_charge_e": 0.61, "cell's_moment_μB": 0, "highest_filled_level": {"over_the_film's_valence_edge_eV": 0.84, "share_on_the_guest": 0.73}, "film's_strain_energy_eV": 1.15, "atoms_within_3.6_Å_of_the_guest_xyz": "O -1.05 1.17 -0.90; O 0.97 -1.43 0.64; O 0.64 -0.59 -2.23; Mg 0.55 -2.32 -1.25; Si 0.42 -1.75 2.14; Si -1.51 2.47 -0.09; Mg -1.07 0.39 -2.69; O -0.18 2.89 0.81; O -1.22 -1.65 2.23; Ca 1.44 1.29 2.39; Si 2.01 0.28 -2.35; O 1.63 1.86 -1.94; O 3.22 -0.20 -1.46; O 1.00 -0.82 3.30; O -2.92 -2.02 0.01"}, "highest_top": {"distance_from_the_lowest_site_Å": 6.8, "film's_bonds_changed_since_then": "none", "neighbours_Å": "O 1.92, O 1.94, O 2.10, O 2.38, Ca 2.60", "guest's_Bader_charge_e": 0.62, "cell's_moment_μB": 0, "highest_filled_level": {"over_the_film's_valence_edge_eV": 1.17, "share_on_the_guest": 0.79}, "film's_strain_energy_eV": 1.5}, "hops": [{"top_eV": 1.21, "top_is": "the highest point of a pull or a band, as no saddle converged", "neighbours_at_the_top_Å": "O 1.81, O 1.92, O 2.56, Mg 2.63, Ca 2.69", "next_site_eV": 0.21, "neighbours_there_Å": "O 1.86, O 1.91, Mg 3.11", "guest_moves_Å": 2.1, "film's_largest_move_Å": 2.0}, {"top_eV": 0.93, "neighbours_at_the_top_Å": "O 1.97, O 2.10, O 2.16, O 2.44, Ca 2.68", "next_site_eV": 0.49, "neighbours_there_Å": "O 1.85, O 1.90, O 2.07", "guest_moves_Å": 3.2, "film's_largest_move_Å": 0.5, "lesser_sites_passed": 4}, {"top_eV": 0.89, "neighbours_at_the_top_Å": "O 1.92, O 2.05, O 2.11, O 2.56, O 2.57, Mg 2.92", "next_site_eV": 0.72, "neighbours_there_Å": "O 1.84, O 1.88, Mg 3.12", "guest_moves_Å": 1.5, "film's_largest_move_Å": 0.7}, {"top_eV": 1.16, "neighbours_at_the_top_Å": "O 1.89, O 2.01, O 2.27, O 2.29", "next_site_eV": 0.99, "neighbours_there_Å": "O 1.81, O 1.85, O 2.44, Ca 2.80", "guest_moves_Å": 1.4, "film's_largest_move_Å": 0.2}, {"top_eV": 1.59, "neighbours_at_the_top_Å": "O 1.92, O 1.94, O 2.10, O 2.38, Ca 2.60", "next_site_eV": 0.4, "neighbours_there_Å": "O 1.87, O 1.88, O 2.24, Ca 2.72", "guest_moves_Å": 3.1, "film's_largest_move_Å": 2.3, "lesser_sites_passed": 1}, {"top_eV": 0.56, "neighbours_at_the_top_Å": "O 1.96, O 2.00, O 2.41, O 2.54, O 2.58, Ca 2.67, Si 2.70", "next_site_eV": 0.0, "neighbours_there_Å": "O 1.81, O 1.84, O 2.40, Ca 3.08", "guest_moves_Å": 2.0, "film's_largest_move_Å": 0.6}], "film's_bonds_changed_at_the_end": "none", "lasting_change_in_the_film_eV": 0.0}}}, "run_times": ["further relaxations at one charge, in r²SCAN at the searches' cutoff, in our DFT code, 2 runs (111 atoms): 605 to 904 s each on 16 vCPUs (AMD EPYC 9755, Intel Xeon 6975P-C).", "a stretch of the search for hops, in r²SCAN at the searches' cutoff, in our DFT code, 3 runs (111 atoms): 1,481 to 7,528 s each on 16 vCPUs (AMD EPYC 9R45, Intel Xeon, Intel Xeon 6975P-C).", "single points in r²SCAN, with the search for lower states, in our DFT code, 7 runs (110 to 111 atoms): 78 to 533 s each on 8 vCPUs (AMD EPYC, AMD EPYC 9755, Intel Xeon).", "single points in r²SCAN, then r²SCAN+rVV10, then PBEsol, with the search for lower states, in our DFT code, 4 runs (111 atoms): 103 to 277 s each on 8 vCPUs (AMD EPYC, Intel Xeon).", "single points in HSE06, then DD-PBE0, with the search for lower states, in our DFT code, 4 runs (111 atoms): 16 to 27 s each on one H100.", "relaxations of the film with the guest taken out, in r²SCAN at the searches' cutoff, in our DFT code, 2 runs (110 atoms): 228 to 286 s each on 4 vCPUs (Intel Xeon).", "single point with r²SCAN, then the RPA, in our DFT code, 2 runs (111 atoms): 42 to 46 s each on one H100.", "bands that could complete a lower chain, in r²SCAN at the searches' cutoff, in our DFT code (111 atoms): 39 s on one H100."]}